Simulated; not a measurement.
{"formula": "BaAgScSe3", "space_group": "P2_1/m", "property": "point defect", "of": {"defect": "N on Se's site", "site": ["Se", "2e", 0.544, 0.25, 0.3568]}, "method": {"name": "HSE06 supercell at one k-point, with the atoms held where r²SCAN+rVV10 left them after a search in PBEsol, and corrected for its size", "program": "VASP 6.6.1, with our DFT code for the band gap and the permittivities, and pydefect 0.10.1 for the correction"}, "notes": ["Only the nearest neighbours are listed, so longer bonds may be left out.", "A shallow level's depth isn't the hybrid's own, since the model takes its mass and permittivity from the study in r²SCAN.", "The remaining notes are on the crystal's structure and ground state.", "r²SCAN+rVV10 puts Cu's and Ag's filled d levels too high, so such a compound's gap is typically 0.6 to 1.1 eV too narrow, and can close."], "caution": "Some of these results are doubtful; see the notes after them.", "values": {"host_band_gap_eV": 1.41, "stable_charges": [0, -1], "transition_levels": [{"charges": "0/-1", "above_valence_band_eV": 0.03, "below_conduction_band_eV": 1.39, "kind": "shallow acceptor"}]}, "structure": {"cell": {"a": 8.223, "b": 4.133, "c": 9.457, "beta": 107.6}, "sites": [["Ag", "2e", 0.0871, 0.25, 0.0933], ["Ba", "2e", 0.2249, 0.25, 0.7607], ["Sc", "2e", 0.6813, 0.25, 0.6533], ["Se", "2e", 0.1038, 0.25, 0.3732], ["Se", "2e", 0.544, 0.25, 0.3568], ["Se", "2e", 0.7278, 0.25, 0.9533]], "relaxed_in": "r²SCAN+rVV10", "starting_structure": "a calculated one from the Alexandria database"}, "ground_state": {"method": "r²SCAN+rVV10", "program": "our DFT code", "energy_above_hull_meV_per_atom": 0, "magnetic_order": "none"}, "notes_on_the_results": {"notes": ["Charges from +1 to −1 were calculated, in a supercell of 48 atoms whose images lie 10.5 Å apart. There, at one mean-value k-point, away from Γ, VASP relaxed twelve defect structures with PBEsol, and then, with r²SCAN+rVV10, the best at each charge that the defect held. A relaxation stops, often at its first step in the second functional, once it is predicted to gain under 4 meV more in the first or 8 meV in the second, and that gain is counted. One that runs out of steps may have up to 50 meV left. The size correction (after Kumagai and Oba) uses a static permittivity of 13.0 to 18.9 by axis. Of three sites it is on the one that is lowest at a charge of −1, by 0.78 and 1.75 eV in PBEsol. Its other charges were started only there, and on another site its levels may differ.", "VASP then ran HSE06 on two of the defect's structures and on the perfect cell, with the atoms held. Those are the states that were stable in r²SCAN or might become so, and the hybrid hasn't tested any other charge. The valence-band top is the perfect cell's highest level, moved by r²SCAN's step from its k-point to the true top, and the gap of 1.4 eV is HSE06's by our DFT code.", "As the Fermi level rises through the gap, the defect's charge goes from 0 to −1. (0/−1) is shallow: no deeper state of its hole was found, and a hydrogen-like model with a calculated band mass of 0.52 free-electron masses binds it by roughly 0.027 eV. No positive state was found to be stable in the gap.", "Counting from the valence-band top, the study from r²SCAN+rVV10's energies, in the same gap, has (0/−1) shallow, about 0.027 eV from the valence-band top by a hydrogen-like model.", "At a charge of −1, it has 3 Sc at 2.06 Å, where Se had 3 Sc at 2.69 to 2.76 Å and 2 Ba at 3.22 Å (of which 2 Ba are now 3.49 to 3.54 Å away), and lies 0.5 Å off the site.", "Another form of this crystal is 4 meV per atom lower, so this one may be unstable to a distortion that this supercell can't hold."], "on_the_method": {"known_error": "Only two deep acceptors' levels were checked, which were 0.06 and 0.13 eV deeper than measured."}}, "run_times": {"this_property": ["Our DFT code, r²SCAN single point, 2 runs (12 atoms): 12 s (36 k-points) and 22 s (120 k-points) on 4 vCPUs (AMD EPYC).", "Our DFT code, r²SCAN single point with band energies (12 atoms, 80 k-points, bands at 141 k-points): 20 s on 16 vCPUs (AMD EPYC).", "Our DFT code, r²SCAN single point with band energies (12 atoms, 80 k-points, bands at 21 k-points): 25 s on 4 vCPUs (AMD EPYC).", "Our DFT code, HSE06 single point with band energies (12 atoms, 48 k-points, bands at 1 k-point): 3.1 min on 16 vCPUs (AMD EPYC).", "Our DFT code, r²SCAN single point with band energies (12 atoms, 70 k-points, bands at 4 k-points): 17 s on 4 vCPUs (AMD EPYC).", "Our DFT code, r²SCAN DFPT Γ-point phonons, permittivity and Born charges with their ground state (12 atoms, 80 k-points, further k-points of its own for the field's response): 2.4 min on 16 vCPUs (AMD EPYC).", "pydefect, finite-size charge corrections, 14 runs: 2 to 3 s each on 4 vCPUs (AMD EPYC), summing to 32 s.", "Its runs, timed or not, include those on the perfect crystal, and the semilocal search for the defect's structures."]}}